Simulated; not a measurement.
{"material": "amorphous SiO₂/largely crystalline HfO₂ with an oxide layer of 75% Al and 25% Y", "family": "dipole layers between amorphous silica and largely crystalline hafnia", "design": {"dopant": "Al", "codopant": "Y", "share": 25}, "added_cations_1e14_per_cm2": {"Al": 5.44, "Y": 1.81}, "method": "Learned potentials made this structure. NEP89 quenched the two films, and PET-MAD relaxed them, and then, with every mass set to 25 u, melted the middle of the stack at 5000 K, held it at 3200 K for 4.5 ps, cooled it to 1400 K in 9 ps and then to 100 K, and relaxed it. r²SCAN at 500 eV (PAW, Γ point, dipole correction) then relaxed it for up to 12 steps, towards 0.12 eV/Å. Atoms tagged 0 stayed where the potentials put them, and those tagged 2 moved as one body. The undoped stacks' and crystalline oxides' values were calculated beforehand in the DFT code, with the same PAW files. A threshold shift is the vacuum step of a blank, which is the same stack with a layer of HfO₂, less this stack's.", "check_against_measurements": "This method missed its check: for six elements, differences between mean shifts were 0.32 V off, where 0.25 was allowed and predicting no change gives 0.44. That supports a large change's direction, and not its size. The other quantities are unchecked. Measured with Al alone, in other stacks: +40 mV for each 10¹⁴/cm² (Suarez-Segovia et al., IEEE Electron Device Letters), and +0.12 V for 0.56 nm of its oxide (Zheng et al., IEEE Transactions on Electron Devices, 2022). Measured with Y alone, in other stacks: −0.14 V for 0.1 nm of its oxide, and −0.22 V for 0.7 nm (Zheng et al., IEEE Transactions on Electron Devices, 2022).", "limits": "There is no silicon channel, gate metal or fixed charge, and the layer was put at the interface by hand. The potentials have no explicit long-range electrostatics. PET-MAD's energies favour large dipoles more than r²SCAN's do, so it probably exaggerates differences between layers. The slab's free faces can set its gap. The melt's height is fixed by an assumed volume for each oxide, which the added thickness mostly repeats.", "note": "This is one small glass. Its step scatters from glass to glass by 0.6 to 1.2 V, depending on the layer, so only the mean of many is a prediction. A state's shares are as the DFT code divides it among the atoms, and another division would give other shares.", "zero_of_the_shifts": "The blank only adds HfO₂ to HfO₂, which should shift nothing, yet its vacuum step lies 0.26 ± 0.05 V from that of the stack with no layer, for an unknown cause. So the zero of these shifts is unsure by about that much, and those from the blank were mostly more negative than the measured ones. This layer's mean shift is negative from the blank and positive from the stack with no layer, so the calculation doesn't show which way it moves a threshold.", "threshold_shift_of_all_cells_V": {"mean": -0.074, "standard_error": 0.081, "cells": 128, "mean_from_the_stack_with_no_layer": 0.19}, "r2SCAN": {"vacuum_step_hafnia_less_silica_eV": -1.981, "slab_gap_eV": 4.19, "highest_filled_state_shares": {"O": 0.95, "Si": 0.01, "Hf": 0.03, "Al": 0.01, "Y": 0.01}, "lowest_empty_state_shares": {"O": 0.39, "Si": 0.0, "Hf": 0.61, "Al": 0.0, "Y": 0.0}, "threshold_shift_V": 0.037, "largest_force_left_eV_per_angstrom": 0.208, "dopants": {"Al": {"effective_coordination_number": 4.1, "oxygen_bond_angstrom": 1.784, "share_of_its_oxygens_on_Si": 0.55, "share_of_its_oxygens_on_Hf": 0.4}, "Y": {"effective_coordination_number": 4.33, "oxygen_bond_angstrom": 2.249, "share_of_its_oxygens_on_Si": 0.44, "share_of_its_oxygens_on_Hf": 0.56}}, "Si_O_Si_bridges": 39, "oxygens_on_one_Si": 18, "O_O_bonds": 0}, "structure_from_the_learned_potentials": {"cell_angstrom": [10.5, 10.5, 29.0], "elements": "O O O O O Si Si O Si Si Si Si O O O O O O Si O O O Si O Si Si O Si Si O O O O O O Si O O O O Si O O O O Si Si Si O O O Si Si Si O O O O O O O Si O O O Si O O Si Si O O Hf Hf O Hf Hf O Hf O O O O O Hf O O O O Hf O O Hf Hf Hf Hf Hf O Hf O O Hf Hf O O O O O O O O Hf O O Hf O Hf O O O O O Hf O O Hf O O O O O Hf O O O O Hf O Hf O O O Hf O O Al Y O O O O O Al O Y O O O O Al O Al Al Al", "tags": "11100010101011010011110001001100010111001110101101010011110111000111000021212112221112111112212111112221211122222222222121111112212221112112122211111111111111111111", "positions_angstrom": [[7.699, 0.318, 10.507], [1.184, 7.868, 9.791], [4.408, 9.569, 13.065], [3.056, 2.138, 5.426], [9.836, 2.84, 7.719], [6.588, 8.017, 8.676], [2.085, 4.675, 12.112], [6.633, 6.939, 7.472], [2.73, 8.222, 9.467], [5.746, 5.693, 6.984], [4.278, 2.898, 11.083], [9.728, 3.36, 6.165], [9.942, 9.624, 10.406], [4.782, 7.04, 12.871], [7.892, 8.933, 8.521], [1.542, 0.422, 11.576], [4.562, 0.267, 6.594], [6.863, 2.815, 7.659], [7.898, 6.949, 11.138], [1.498, 3.166, 11.974], [7.324, 2.292, 12.339], [6.667, 7.271, 10.09], [1.737, 2.535, 6.26], [1.404, 1.349, 7.336], [3.181, 6.99, 6.839], [0.405, 6.457, 10.023], [0.522, 5.616, 8.668], [4.098, 9.515, 7.46], [0.056, 10.26, 11.796], [5.214, 5.605, 16.407], [2.936, 9.624, 8.612], [5.341, 8.984, 8.35], [10.031, 4.957, 6.29], [9.611, 1.041, 12.134], [1.696, 6.51, 6.438], [1.616, 1.911, 10.939], [3.571, 8.26, 10.843], [2.348, 7.93, 13.24], [3.284, 7.019, 8.474], [5.412, 4.876, 8.345], [3.689, 8.254, 12.463], [0.509, 1.934, 9.782], [7.208, 5.674, 11.914], [1.871, 3.975, 7.029], [3.086, 2.163, 10.296], [6.883, 3.196, 6.064], [10.477, 3.449, 16.277], [2.471, 2.235, 15.34], [3.531, 8.483, 6.338], [4.702, 2.112, 12.396], [0.426, 2.668, 5.304], [3.793, 4.704, 16.486], [5.512, 3.273, 8.459], [0.095, 1.511, 8.292], [9.334, 6.579, 10.423], [0.379, 9.919, 18.051], [1.319, 5.641, 11.08], [2.819, 1.284, 14.132], [6.562, 4.777, 5.935], [3.799, 4.483, 11.578], [5.742, 9.474, 15.91], [8.704, 10.058, 9.427], [9.449, 0.382, 8.194], [4.343, 6.039, 6.259], [8.344, 2.953, 5.457], [7.991, 0.877, 12.072], [5.503, 3.005, 10.045], [2.602, 5.73, 16.384], [0.892, 5.282, 7.13], [4.426, 1.811, 6.217], [4.299, 2.592, 7.64], [5.72, 2.302, 5.369], [7.38, 1.66, 23.266], [0.386, 3.086, 19.553], [2.128, 0.516, 23.685], [0.39, 8.378, 19.458], [3.88, 1.666, 23.265], [1.998, 7.142, 18.804], [8.899, 0.055, 17.613], [2.125, 5.77, 23.693], [0.377, 2.919, 21.686], [9.128, 8.209, 23.634], [4.044, 4.147, 18.017], [8.054, 8.167, 12.138], [3.705, 2.92, 19.575], [5.632, 0.516, 23.688], [1.961, 5.318, 13.546], [9.869, 6.667, 13.522], [4.308, 1.225, 18.601], [5.702, 10.33, 17.945], [1.953, 1.717, 19.493], [0.375, 5.445, 21.878], [3.875, 6.92, 23.263], [2.363, 0.216, 18.235], [9.128, 9.577, 22.156], [0.733, 6.212, 17.051], [7.335, 8.009, 19.561], [7.039, 0.886, 19.096], [7.674, 2.642, 19.618], [9.045, 9.143, 20.023], [9.125, 5.768, 23.696], [0.377, 1.662, 23.266], [5.629, 9.581, 22.16], [0.714, 7.427, 15.573], [5.627, 5.772, 23.692], [9.987, 7.129, 18.296], [5.702, 3.83, 19.986], [2.133, 4.15, 20.096], [7.38, 0.194, 21.868], [5.627, 2.958, 23.64], [9.128, 2.954, 23.648], [2.127, 9.583, 22.156], [2.124, 8.211, 23.629], [0.377, 8.171, 21.676], [7.378, 6.917, 23.265], [0.377, 0.198, 21.87], [9.127, 4.327, 22.173], [7.387, 2.917, 21.687], [5.624, 8.212, 23.635], [2.175, 9.449, 20.041], [3.878, 8.172, 21.677], [9.44, 2.22, 16.538], [8.917, 8.509, 13.921], [7.551, 6.252, 18.771], [9.463, 1.67, 19.069], [5.989, 5.176, 18.358], [7.521, 3.297, 14.869], [7.382, 8.166, 21.678], [3.876, 5.444, 21.88], [3.829, 9.25, 17.912], [3.881, 0.198, 21.872], [5.628, 4.332, 22.17], [2.129, 2.957, 23.64], [5.707, 1.259, 14.476], [9.163, 4.048, 20.096], [7.118, 1.027, 16.651], [0.376, 6.919, 23.262], [5.105, 6.666, 19.347], [3.688, 7.996, 19.506], [9.126, 0.511, 23.686], [5.608, 9.216, 19.88], [7.379, 5.444, 21.879], [2.125, 4.33, 22.169], [3.879, 2.92, 21.683], [2.288, 1.313, 16.657], [5.432, 5.505, 12.312], [8.236, 5.263, 14.082], [0.025, 9.264, 13.034], [5.753, 4.461, 13.603], [7.46, 9.127, 17.931], [0.665, 3.943, 17.705], [8.671, 9.821, 15.657], [1.124, 6.877, 13.926], [7.647, 10.351, 13.369], [5.391, 7.52, 15.087], [9.822, 4.884, 15.86], [3.64, 3.385, 15.565], [1.053, 3.01, 15.171], [7.229, 3.555, 17.832], [4.316, 0.747, 13.504], [7.413, 7.16, 14.724], [7.727, 2.66, 16.416], [6.96, 0.068, 15.085], [6.252, 2.771, 13.648]]}, "structure_after_r2SCAN": {"cell_angstrom": [10.5, 10.5, 29.0], "elements": "O O O O O Si Si O Si Si Si Si O O O O O O Si O O O Si O Si Si O Si Si O O O O O O Si O O O O Si O O O O Si Si Si O O O Si Si Si O O O O O O O Si O O O Si O O Si Si O O Hf Hf O Hf Hf O Hf O O O O O Hf O O O O Hf O O Hf Hf Hf Hf Hf O Hf O O Hf Hf O O O O O O O O Hf O O Hf O Hf O O O O O Hf O O Hf O O O O O Hf O O O O Hf O Hf O O O Hf O O Al Y O O O O O Al O Y O O O O Al O Al Al Al", "tags": "11100010101011010011110001001100010111001110101101010011110111000111000021212112221112111112212111112221211122222222222121111112212221112112122211111111111111111111", "positions_angstrom": [[7.729, 0.28, 10.514], [1.223, 7.789, 9.889], [4.539, 9.292, 13.02], [3.056, 2.138, 5.426], [9.836, 2.84, 7.719], [6.588, 8.017, 8.676], [2.14, 4.474, 12.082], [6.633, 6.939, 7.472], [2.741, 8.202, 9.481], [5.746, 5.693, 6.984], [4.323, 2.685, 11.066], [9.728, 3.36, 6.165], [9.918, 9.505, 10.357], [4.814, 6.759, 12.807], [7.892, 8.933, 8.521], [1.552, 0.208, 11.471], [4.562, 0.267, 6.594], [6.863, 2.815, 7.659], [7.875, 6.744, 11.057], [1.555, 2.964, 11.964], [7.427, 2.178, 12.424], [6.67, 7.194, 10.044], [1.737, 2.535, 6.26], [1.404, 1.349, 7.336], [3.181, 6.99, 6.839], [0.446, 6.366, 10.067], [0.522, 5.616, 8.668], [4.098, 9.515, 7.46], [0.07, 10.071, 11.752], [5.12, 5.081, 16.333], [2.936, 9.624, 8.612], [5.341, 8.984, 8.35], [10.031, 4.957, 6.29], [9.672, 0.866, 12.164], [1.696, 6.51, 6.438], [1.655, 1.722, 10.912], [3.612, 8.145, 10.836], [2.419, 7.676, 13.25], [3.284, 7.019, 8.474], [5.412, 4.876, 8.345], [3.751, 8.014, 12.45], [0.533, 1.885, 9.784], [7.203, 5.42, 11.75], [1.871, 3.975, 7.029], [3.144, 1.929, 10.292], [6.883, 3.196, 6.064], [10.511, 3.002, 16.171], [2.471, 1.716, 15.19], [3.531, 8.483, 6.338], [4.789, 1.888, 12.368], [0.426, 2.668, 5.304], [3.778, 4.086, 16.408], [5.512, 3.273, 8.459], [0.095, 1.511, 8.292], [9.363, 6.441, 10.438], [0.504, 9.355, 17.916], [1.349, 5.462, 11.081], [2.804, 0.849, 13.916], [6.562, 4.777, 5.935], [3.836, 4.266, 11.552], [5.917, 8.994, 15.816], [8.709, 10.038, 9.408], [9.449, 0.382, 8.194], [4.343, 6.039, 6.259], [8.344, 2.953, 5.457], [8.045, 0.746, 12.097], [5.529, 2.926, 10.034], [2.479, 4.969, 16.433], [0.892, 5.282, 7.13], [4.426, 1.811, 6.217], [4.299, 2.592, 7.64], [5.72, 2.302, 5.369], [7.523, 1.011, 23.204], [0.461, 2.458, 19.465], [2.27, -0.132, 23.624], [0.514, 7.88, 19.415], [4.023, 1.018, 23.204], [2.001, 6.672, 18.616], [9.215, -0.342, 17.262], [2.267, 5.121, 23.632], [0.52, 2.271, 21.625], [9.27, 7.561, 23.573], [4.13, 3.381, 17.852], [7.995, 7.913, 12.118], [3.804, 2.28, 19.496], [5.775, -0.133, 23.627], [2.069, 5.058, 13.541], [9.987, 6.378, 13.499], [4.303, 0.624, 18.385], [5.835, 9.81, 17.902], [2.012, 1.086, 19.331], [0.518, 4.796, 21.817], [4.018, 6.271, 23.201], [2.503, -0.372, 18.041], [9.271, 8.929, 22.095], [0.742, 5.744, 17.074], [7.678, 7.58, 19.42], [6.683, 0.493, 19.293], [7.691, 2.09, 19.554], [9.268, 8.688, 20.06], [9.268, 5.119, 23.634], [0.52, 1.014, 23.204], [5.772, 8.932, 22.099], [0.879, 6.998, 15.641], [5.77, 5.123, 23.631], [9.906, 6.62, 18.4], [5.778, 3.267, 19.932], [2.239, 3.489, 20.009], [7.523, -0.454, 21.806], [5.77, 2.31, 23.579], [9.271, 2.306, 23.587], [2.27, 8.935, 22.095], [2.267, 7.562, 23.567], [0.519, 7.522, 21.614], [7.521, 6.268, 23.204], [0.519, -0.451, 21.809], [9.27, 3.678, 22.112], [7.53, 2.269, 21.625], [5.766, 7.564, 23.573], [2.32, 8.873, 19.958], [4.021, 7.523, 21.615], [9.474, 1.742, 16.34], [8.971, 8.141, 13.796], [7.298, 5.95, 18.467], [9.431, 1.101, 18.881], [5.916, 4.616, 18.272], [7.442, 3.044, 14.94], [7.525, 7.518, 21.617], [4.019, 4.796, 21.818], [3.983, 8.647, 17.781], [4.024, -0.451, 21.811], [5.77, 3.684, 22.109], [2.272, 2.309, 23.579], [5.72, 0.958, 14.462], [9.287, 3.44, 20.054], [7.19, 0.592, 16.627], [0.518, 6.27, 23.201], [4.673, 5.734, 19.278], [3.8, 7.418, 19.394], [9.269, -0.137, 23.625], [5.796, 8.427, 19.682], [7.522, 4.795, 21.818], [2.267, 3.682, 22.108], [4.022, 2.271, 21.622], [2.276, 0.721, 16.457], [5.463, 5.245, 12.22], [8.328, 4.84, 13.944], [0.04, 8.998, 12.923], [5.806, 4.247, 13.546], [7.777, 8.905, 17.938], [0.609, 3.389, 17.658], [8.769, 9.414, 15.457], [1.226, 6.584, 13.947], [7.663, 10.16, 13.301], [5.508, 7.009, 15.045], [9.871, 4.437, 15.756], [3.674, 2.834, 15.389], [1.089, 2.551, 15.076], [7.322, 3.101, 17.823], [4.389, 0.456, 13.41], [7.517, 6.713, 14.624], [7.757, 2.242, 16.388], [6.964, -0.281, 14.99], [6.232, 2.528, 13.678]]}, "run_times": ["melt and quench of 2 cells with the learned potential PET-MAD, 64 runs (164 atoms): 2,008 to 5,995 s each on 4 vCPUs (AMD EPYC, Intel Xeon).", "r²SCAN relaxation, 128 runs (164 atoms): 88 to 833 s each on 16 vCPUs (AMD EPYC, Intel Xeon).", "HSE06 single point, 4 runs (164 atoms): 411 to 614 s each on 16 vCPUs (AMD EPYC)."]}